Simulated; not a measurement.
{"material": "amorphous SiO₂/largely crystalline HfO₂ with an oxide layer of Ge", "family": "dipole layers between amorphous silica and largely crystalline hafnia", "design": {"dopant": "Ge", "codopant": null, "share": 50}, "added_cations_1e14_per_cm2": {"Ge": 7.26}, "method": "Learned potentials made this structure. NEP89 quenched the two films, and PET-MAD relaxed them, and then, with every mass set to 25 u, melted the middle of the stack at 5000 K, held it at 3200 K for 4.5 ps, cooled it to 1400 K in 9 ps and then to 100 K, and relaxed it. r²SCAN at 500 eV (PAW, Γ point, dipole correction) then relaxed it for up to 12 steps, towards 0.12 eV/Å. Atoms tagged 0 stayed where the potentials put them, and those tagged 2 moved as one body. The undoped stacks' and crystalline oxides' values were calculated beforehand in the DFT code, with the same PAW files. A threshold shift is the vacuum step of a blank, which is the same stack with a layer of HfO₂, less this stack's.", "check_against_measurements": "This method missed its check: for six elements, differences between mean shifts were 0.32 V off, where 0.25 was allowed and predicting no change gives 0.44. That supports a large change's direction, and not its size. The other quantities are unchecked. No measured shift was compared for Ge.", "limits": "There is no silicon channel, gate metal or fixed charge, and the layer was put at the interface by hand. The potentials have no explicit long-range electrostatics. PET-MAD's energies favour large dipoles more than r²SCAN's do, so it probably exaggerates differences between layers. The slab's free faces can set its gap. The melt's height is fixed by an assumed volume for each oxide, which the added thickness mostly repeats.", "note": "This is one small glass. Its step scatters from glass to glass by 0.6 to 1.2 V, depending on the layer, so only the mean of many is a prediction. A state's shares are as the DFT code divides it among the atoms, and another division would give other shares.", "zero_of_the_shifts": "The blank only adds HfO₂ to HfO₂, which should shift nothing, yet its vacuum step lies 0.26 ± 0.05 V from that of the stack with no layer, for an unknown cause. So the zero of these shifts is unsure by about that much, and those from the blank were mostly more negative than the measured ones.", "threshold_shift_of_all_cells_V": {"mean": 0.011, "standard_error": 0.078, "cells": 122, "mean_from_the_stack_with_no_layer": 0.277}, "r2SCAN": {"vacuum_step_hafnia_less_silica_eV": -1.732, "slab_gap_eV": 3.756, "highest_filled_state_shares": {"Si": 0.03, "O": 0.95, "Hf": 0.01, "Ge": 0.0}, "lowest_empty_state_shares": {"Si": 0.01, "O": 0.6, "Hf": 0.15, "Ge": 0.24}, "threshold_shift_V": 0.771, "largest_force_left_eV_per_angstrom": 0.515, "dopants": {"Ge": {"effective_coordination_number": 4.17, "oxygen_bond_angstrom": 1.77, "share_of_its_oxygens_on_Si": 0.27, "share_of_its_oxygens_on_Hf": 0.62}}, "Si_O_Si_bridges": 43, "oxygens_on_one_Si": 10, "O_O_bonds": 0}, "structure_from_the_learned_potentials": {"cell_angstrom": [10.5, 10.5, 29.0], "elements": "Si O Si O O Si Si O Si O O O O Si O Si O O O O Si O Si O O Si Si Si O O O O Si O O Si O O O Si O O O Si O Si O O O O O O O Si Si O O O O O O O Si Si Si O Si O O Si O O Hf Hf Hf Hf Hf O O O Hf Hf O Hf Hf O O O O O O Hf O O O O O O Hf Hf O Hf O O O O O O Hf O O O Hf O Hf O Hf Hf O O O O O Hf O Hf O O O O O Hf Hf O Hf Hf O O O O O O O O Ge O O O O O O O Ge Ge O Ge Ge Ge Ge O O O Ge O O O O O", "tags": "111100101001000000000101111000010101001010100010101100110001111111110011222122222111221121121212111112121112121222121121221212121221122121112122111111111111111111111111", "positions_angstrom": [[7.195, 4.783, 9.074], [3.782, 9.887, 14.819], [0.943, 1.717, 12.697], [0.466, 2.83, 13.738], [0.617, 8.298, 5.689], [5.634, 7.336, 8.369], [6.347, 6.61, 13.599], [6.863, 6.361, 8.819], [10.098, 8.1, 11.333], [8.092, 10.269, 7.765], [0.619, 5.64, 5.824], [5.099, 8.104, 9.697], [3.835, 1.949, 5.198], [0.667, 4.243, 6.655], [4.625, 6.351, 7.543], [8.202, 0.136, 6.171], [4.425, 3.103, 7.44], [7.179, 9.641, 5.359], [0.771, 4.534, 8.253], [8.822, 2.155, 8.399], [4.677, 1.736, 8.278], [6.206, 4.104, 10.224], [8.435, 2.931, 7.032], [2.616, 8.715, 9.368], [2.485, 5.419, 12.794], [2.274, 6.589, 11.677], [2.945, 1.05, 10.649], [1.352, 7.004, 6.285], [7.817, 1.752, 6.048], [5.42, 7.312, 5.197], [9.778, 3.491, 6.332], [0.019, 8.842, 9.961], [3.579, 0.453, 5.841], [4.917, 3.867, 12.493], [2.006, 3.444, 6.222], [3.81, 8.709, 10.468], [9.753, 10.49, 5.69], [1.272, 7.04, 7.918], [8.246, 7.539, 16.408], [5.799, 8.831, 5.763], [3.859, 10.235, 11.07], [2.869, 7.014, 5.736], [2.3, 2.007, 11.81], [7.788, 0.97, 8.814], [6.238, 1.427, 8.602], [0.658, 9.84, 6.186], [8.551, 4.688, 9.924], [2.009, 0.063, 5.632], [10.431, 6.225, 9.978], [0.725, 9.852, 7.795], [8.099, 0.502, 10.323], [7.776, 0.414, 12.943], [3.978, 0.544, 7.42], [3.627, 3.347, 6.044], [9.325, 5.603, 10.994], [1.61, 0.507, 9.908], [5.976, 8.555, 7.356], [4.214, 4.76, 5.445], [7.401, 4.099, 7.555], [0.929, 7.45, 12.036], [8.814, 7.102, 11.427], [3.882, 1.922, 9.676], [6.406, 4.197, 11.882], [1.167, 5.887, 9.056], [8.872, 0.344, 11.729], [9.793, 4.799, 12.269], [1.25, 9.576, 9.258], [7.547, 3.399, 12.695], [4.566, 9.791, 5.281], [4.319, 6.324, 5.941], [10.113, 1.377, 11.809], [2.349, 5.885, 10.173], [6.818, 4.437, 22.271], [9.406, 2.683, 23.37], [4.155, 9.686, 23.362], [9.205, 3.752, 13.91], [9.408, 9.683, 23.367], [8.259, 0.937, 23.795], [5.409, 6.184, 21.787], [2.687, 6.186, 21.982], [1.572, 4.436, 22.274], [5.239, 6.34, 19.68], [6.577, 5.733, 17.951], [0.047, 2.627, 19.753], [9.405, 6.182, 23.369], [5.449, 4.439, 23.746], [9.406, 7.948, 19.556], [1.302, 4.436, 20.179], [0.199, 7.938, 23.736], [3.791, 4.03, 15.055], [1.47, 2.704, 18.232], [1.572, 7.937, 22.266], [1.174, 10.361, 16.215], [8.257, 4.436, 23.798], [1.334, 6.075, 18.202], [0.198, 4.432, 23.743], [6.402, 0.99, 20.222], [9.286, 1.123, 19.58], [2.517, 7.86, 18.534], [2.331, 0.765, 18.261], [7.17, 2.899, 18.151], [6.821, 7.931, 22.267], [9.219, 4.251, 19.82], [2.685, 2.688, 21.986], [1.325, 0.956, 20.131], [4.244, 3.329, 17.741], [9.525, 9.281, 14.614], [0.16, 2.678, 21.788], [2.665, 4.496, 18.63], [7.939, 6.182, 21.976], [6.459, 7.972, 20.062], [5.406, 2.694, 21.786], [6.822, 0.936, 22.268], [2.684, 9.687, 21.974], [10.115, 9.801, 19.708], [5.448, 0.938, 23.735], [7.651, 1.273, 16.74], [5.337, 9.776, 19.603], [8.259, 7.929, 23.795], [4.092, 4.356, 20.012], [7.934, 2.688, 21.981], [3.008, 7.94, 23.793], [6.259, 10.312, 17.906], [4.155, 2.688, 23.372], [1.411, 7.661, 20.188], [1.569, 0.936, 22.268], [3.796, 6.208, 18.215], [3.008, 0.935, 23.793], [9.746, 5.281, 15.124], [0.157, 9.687, 21.782], [5.449, 7.937, 23.739], [5.182, 9.754, 16.251], [5.369, 2.673, 19.604], [3.008, 4.44, 23.803], [4.157, 6.187, 23.372], [10.409, 6.224, 19.668], [5.408, 9.682, 21.779], [8.527, 2.414, 15.486], [3.651, 9.602, 17.73], [9.241, 5.509, 17.868], [0.164, 6.182, 21.789], [5.627, 1.616, 15.992], [0.199, 0.931, 23.742], [7.931, 9.684, 21.985], [4.301, 2.721, 16.095], [4.737, 6.47, 13.813], [5.429, 7.814, 16.422], [1.433, 0.393, 13.535], [6.708, 5.788, 12.257], [2.899, 1.593, 16.148], [9.456, 9.375, 12.106], [6.882, 5.781, 14.95], [3.978, 4.908, 13.528], [2.344, 0.292, 14.983], [6.892, 8.137, 13.594], [9.635, 6.434, 16.375], [6.721, 6.695, 16.455], [10.157, 9.411, 16.229], [7.893, 9.533, 14.02], [4.0, 1.109, 19.356], [3.475, 7.684, 11.67], [6.608, 4.538, 20.075], [7.831, 4.49, 18.69], [4.013, 8.098, 19.835], [9.183, 10.344, 17.332], [0.316, 7.768, 16.543], [1.202, 9.567, 18.523], [7.06, 10.159, 15.44]]}, "structure_after_r2SCAN": {"cell_angstrom": [10.5, 10.5, 29.0], "elements": "Si O Si O O Si Si O Si O O O O Si O Si O O O O Si O Si O O Si Si Si O O O O Si O O Si O O O Si O O O Si O Si O O O O O O O Si Si O O O O O O O Si Si Si O Si O O Si O O Hf Hf Hf Hf Hf O O O Hf Hf O Hf Hf O O O O O O Hf O O O O O O Hf Hf O Hf O O O O O O Hf O O O Hf O Hf O Hf Hf O O O O O Hf O Hf O O O O O Hf Hf O Hf Hf O O O O O O O O Ge O O O O O O O Ge Ge O Ge Ge Ge Ge O O O Ge O O O O O", "tags": "111100101001000000000101111000010101001010100010101100110001111111110011222122222111221121121212111112121112121222121121221212121221122121112122111111111111111111111111", "positions_angstrom": [[7.181, 4.781, 9.068], [3.456, 9.749, 14.692], [0.824, 1.727, 12.615], [0.373, 2.754, 13.759], [0.617, 8.298, 5.689], [5.634, 7.336, 8.369], [6.253, 6.56, 13.532], [6.863, 6.361, 8.819], [10.128, 8.126, 11.311], [8.092, 10.269, 7.765], [0.619, 5.64, 5.824], [5.121, 8.12, 9.701], [3.835, 1.949, 5.198], [0.667, 4.243, 6.655], [4.625, 6.351, 7.543], [8.202, 0.136, 6.171], [4.425, 3.103, 7.44], [7.179, 9.641, 5.359], [0.771, 4.534, 8.253], [8.822, 2.155, 8.399], [4.677, 1.736, 8.278], [6.185, 4.06, 10.178], [8.435, 2.931, 7.032], [2.657, 8.742, 9.344], [2.412, 5.416, 12.686], [2.285, 6.636, 11.62], [2.897, 1.049, 10.649], [1.352, 7.004, 6.285], [7.817, 1.752, 6.048], [5.42, 7.312, 5.197], [9.778, 3.491, 6.332], [0.048, 8.692, 9.862], [3.579, 0.453, 5.841], [4.837, 3.812, 12.402], [2.006, 3.444, 6.222], [3.832, 8.736, 10.463], [9.753, 10.49, 5.69], [1.272, 7.04, 7.918], [8.348, 7.438, 16.395], [5.799, 8.831, 5.763], [3.844, 10.26, 11.078], [2.869, 7.014, 5.736], [2.22, 2.028, 11.79], [7.788, 0.97, 8.814], [6.238, 1.427, 8.602], [0.658, 9.84, 6.186], [8.515, 4.719, 9.955], [2.009, 0.063, 5.632], [10.518, 6.076, 10.093], [0.725, 9.852, 7.795], [8.045, 0.462, 10.296], [7.665, 0.359, 12.832], [3.978, 0.544, 7.42], [3.627, 3.347, 6.044], [9.308, 5.594, 11.044], [1.546, 0.453, 9.969], [5.976, 8.555, 7.356], [4.214, 4.76, 5.445], [7.401, 4.099, 7.555], [0.965, 7.513, 12.024], [8.849, 7.127, 11.421], [3.829, 1.909, 9.656], [6.346, 4.147, 11.839], [1.188, 5.88, 9.054], [8.827, 0.358, 11.684], [9.65, 4.796, 12.367], [1.253, 9.536, 9.244], [7.446, 3.348, 12.705], [4.566, 9.791, 5.281], [4.319, 6.324, 5.941], [9.957, 1.515, 11.75], [2.426, 5.97, 10.104], [6.176, 4.45, 22.008], [8.763, 2.697, 23.106], [3.513, 9.699, 23.099], [9.112, 3.675, 13.947], [8.765, 9.696, 23.104], [7.616, 0.95, 23.532], [4.767, 6.198, 21.523], [2.045, 6.199, 21.719], [0.929, 4.45, 22.01], [4.648, 6.354, 19.397], [6.207, 5.804, 17.801], [-0.522, 2.705, 19.451], [8.762, 6.195, 23.106], [4.807, 4.452, 23.483], [8.928, 7.995, 19.316], [0.702, 4.471, 19.875], [-0.444, 7.952, 23.472], [3.544, 3.961, 14.893], [0.967, 2.693, 17.977], [0.929, 7.95, 22.002], [0.786, 10.381, 16.048], [7.615, 4.45, 23.534], [0.628, 5.96, 17.759], [-0.444, 4.445, 23.48], [5.817, 1.01, 19.979], [8.64, 1.342, 18.895], [1.929, 7.818, 18.187], [1.828, 0.762, 18.002], [6.578, 2.935, 17.976], [6.178, 7.945, 22.004], [8.567, 4.274, 19.817], [2.042, 2.702, 21.722], [0.573, 0.996, 19.864], [3.733, 3.269, 17.547], [9.261, 9.191, 14.442], [-0.482, 2.692, 21.524], [2.12, 4.459, 18.333], [7.297, 6.196, 21.712], [5.872, 7.97, 19.833], [4.764, 2.708, 21.523], [6.18, 0.95, 22.004], [2.042, 9.7, 21.711], [9.495, 9.892, 19.286], [4.805, 0.951, 23.471], [7.409, 1.261, 16.844], [4.739, 9.756, 19.352], [7.616, 7.942, 23.532], [3.465, 4.387, 19.756], [7.292, 2.701, 21.718], [2.366, 7.953, 23.529], [5.878, 10.273, 17.792], [3.513, 2.701, 23.109], [0.923, 7.45, 19.853], [0.927, 0.949, 22.005], [3.192, 6.175, 17.897], [2.366, 0.948, 23.53], [9.809, 5.114, 15.177], [-0.485, 9.701, 21.519], [4.807, 7.95, 23.475], [4.908, 9.746, 16.081], [4.794, 2.676, 19.378], [2.365, 4.453, 23.54], [3.514, 6.2, 23.108], [9.802, 6.191, 19.47], [4.765, 9.695, 21.516], [8.338, 2.36, 15.585], [3.246, 9.613, 17.515], [8.784, 5.306, 17.751], [-0.478, 6.195, 21.525], [5.281, 1.541, 15.908], [-0.444, 0.945, 23.478], [7.289, 9.697, 21.722], [3.953, 2.63, 15.921], [4.663, 6.359, 13.804], [5.397, 7.848, 16.286], [1.216, 0.307, 13.338], [6.625, 5.749, 12.188], [2.538, 1.529, 15.946], [9.576, 9.474, 11.986], [6.899, 5.816, 14.873], [3.874, 4.846, 13.412], [2.035, 0.176, 14.833], [6.686, 8.125, 13.48], [9.759, 6.254, 16.442], [6.727, 6.765, 16.364], [9.862, 9.266, 16.047], [7.621, 9.532, 13.951], [3.397, 1.103, 19.186], [3.503, 7.709, 11.67], [5.959, 4.532, 19.861], [7.274, 4.475, 18.568], [3.436, 8.061, 19.517], [8.877, 10.086, 17.238], [0.317, 7.792, 16.32], [0.754, 9.566, 18.421], [6.821, 10.169, 15.361]]}, "run_times": ["melt and quench of 2 cells with the learned potential PET-MAD, 64 runs (168 atoms): 2,081 to 5,471 s each on 4 vCPUs (AMD EPYC, Intel Xeon).", "r²SCAN relaxation, 127 runs (168 atoms): 105 to 749 s each on 16 vCPUs (AMD EPYC, Intel Xeon).", "HSE06 single point, 4 runs (168 atoms): 431 to 1,491 s each on 16 vCPUs (AMD EPYC, Intel Xeon)."]}